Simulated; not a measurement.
{"formula": "Pd2Al", "space_group": "Pnma", "property": "vacancy", "of": {"defect": "Pd vacancy", "site": ["Pd", "4c", 0.1647, 0.25, 0.5667], "charge": 0}, "method": {"name": "r²SCAN supercell, relaxed in a fixed cell", "program": "dft", "known_error": "In 25 pure metals the vacancy's energy was 0.3 eV from the measured one on average and up to 1.1 eV off; no alloy or metallic compound was checked, and of magnetic compounds only two oxides, whose O vacancies were 0.3 and 0.9 eV too high."}, "notes": ["It is in a supercell of 48 atoms that repeats every 9.5 Å.", "In the compound the chemical potential of Pd is at most its element's, and wherever it is lower, the vacancy costs less by as much.", "An element's sites are numbered in the order in which the structure lists them."], "caution": "The crystal's structure or ground state is in some doubt; see the notes after the results.", "values": {"formation_energy_with_its_atom_put_in_its_element_eV": 1.75, "the_same_with_no_atom_moved_eV": 1.9, "element_as": "fcc Pd (space group Fm-3m, ferromagnetic in r²SCAN, unlike the real metal; the moments lower it by about 10 meV per atom)", "change_of_net_moment_muB": 0.0}, "structure": {"cell": {"a": 5.422, "b": 4.067, "c": 7.801}, "sites": [["Pd", "4c", 0.0425, 0.25, 0.2114], ["Pd", "4c", 0.1647, 0.25, 0.5667], ["Al", "4c", 0.1949, 0.25, 0.895]], "relaxed_in": "r²SCAN", "starting_structure": "a calculated one from the Materials Project"}, "ground_state": {"method": "r²SCAN", "program": "dft", "energy_above_hull_meV_per_atom": 0, "magnetic_order": "none"}, "notes_on_the_results": {"notes": ["Of the sites that DFT relaxed, the cheapest is Pd2.", "Relaxing moves the nearest atoms: 5 Al by between 0.17 Å inwards and 0.06 Å outwards; 8 Pd by between 0.11 Å inwards and 0.03 Å outwards.", "A learned potential (PET-OMat) gave DFT its first guesses, and found no other low minimum by pushing the atoms around this vacancy. Also relaxed: Pd1, 0.01 eV higher (its largest move is Al's 0.10 Å).", "The remaining notes are on the crystal's structure and ground state.", "Learned potentials relaxed some other structures of this formula and put them higher, and DFT didn't calculate them, so one may still be lower."]}, "run_times": {"this_property": ["The learned potential PET-OMat, relaxations of a supercell with a vacancy (47 atoms, 2 defect positions): 26 s on 16 vCPUs (Intel Xeon).", "r²SCAN relaxation in a fixed cell, 3 runs (3×3×3 k-mesh, 4 steps): from 77 s to 2.7 min (both of those: 47 atoms) on 16 vCPUs (AMD EPYC), summing to 6.4 min.", "r²SCAN single point, 9 runs: from 11 s (12 atoms, 864 k-points) to 4.5 min (47 atoms, 6×6×6 k-mesh) on 16 vCPUs (AMD EPYC), summing to 19 min.", "r²SCAN single point (12 atoms, 108 k-points): 8 s on 4 vCPUs (AMD EPYC).", "Together these used 6.9 vCPU-hours.", "Its runs, timed or not, include those on the perfect crystal, but not any shared ones behind its element's energy."]}}